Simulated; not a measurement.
{"formula": "LaCu2", "space_group": "I4_1/amd", "property": "orbital make-up of the electronic states", "method": {"name": "r²SCAN, with Löwdin's projections of the states", "program": "our DFT code", "known_error": "In our tests on 61 crystals, our DFT code and VASP agreed within 0.05 eV on a centre and 1 point on a share nine times in ten, but another choice of orbitals often changes a share by 10 to 60% of itself, and typically moves a centre by 0.1 eV, or by 0.3 for an early metal's d and 0.7 for a metal's p."}, "notes": ["Our DFT code projects the states on free atoms' orbitals, made orthogonal by Löwdin's method, and our own script averages over energy, so counts and shares are approximate.", "A shell's centre is the mean energy of the middle 80% of its filled states, over all its element's atoms, and its marks are the means around their 10% and 90% points. Its count includes its share of the bonds, so a formally empty shell has one too.", "Energies are from the Fermi level, and states are counted down to −12 eV, or −17 for La 5d. A shell may have gaps between its marks, so its centre is a mean and needn't be a level. Weight in a distant band can pull a mark far out, and the centre too.", "Densities of states are of both spins, and are converged to about 5%, except beside narrow peaks and in dips. Those at the Fermi level are averaged over about 0.1 eV, so beside a steep edge they take in its tail.", "The rest of the states lies in shells that aren't named, such as most elements' outer s, or in no orbital, as between the atoms. Most metals' empty p shells aren't projected on, so their neighbours' counts and shares take in part of that weight.", "The d shell of La is wide enough to take in part of the neighbours' states, so its weight in the filled states and at the Fermi level can be too high.", "The f shell of La is empty in the free atom, so its count is mixed in from other states, and its weight in the filled states and at the Fermi level depends much on the projection."], "caution": "The crystal's structure or ground state is in some doubt; see the notes after the results.", "structure": {"origin_choice": 2, "cell": {"a": 4.026, "c": 15.433}, "sites": [["La", "4a", 0, 0.75, 0.125], ["Cu", "8e", 0, 0.25, 0.2938]], "relaxed_in": "r²SCAN", "starting_structure": "a calculated one from the Alexandria database"}, "values": {"filled_shells": {"La 5d": {"electrons_per_atom": 2.3, "centre_eV": -2.26, "lower_mark_eV": -4.7, "upper_mark_eV": -0.3}, "La 4f": {"electrons_per_atom": 0.2, "centre_eV": -1.93, "lower_mark_eV": -3.9, "upper_mark_eV": -0.2}, "Cu 3d": {"electrons_per_atom": 9.7, "centre_eV": -3.25, "lower_mark_eV": -4.0, "upper_mark_eV": -2.4}}, "states_at_the_fermi_level_per_eV_per_atom": 0.61, "mean_states_per_eV_per_atom_in_ranges_from_the_fermi_level": {"−1.5 to 0 eV": 0.48, "−0.3 to 0 eV": 0.56, "0 to 0.3 eV": 0.64, "0 to 1.5 eV": 0.98}, "shares_at_the_fermi_level_percent": {"La 5d": 54, "Cu 3d": 8, "La 4f": 6, "the rest": 32}, "states_at_the_fermi_level_per_eV_per_atom_of_its_element": {"La 5d": 0.99, "La 4f": 0.11, "Cu 3d": 0.075}}, "ground_state": {"method": "r²SCAN", "program": "our DFT code", "energy_above_hull_meV_per_atom": 11, "magnetic_order": "none"}, "notes_on_the_results": {"notes": ["Within 1.5 eV of the Fermi level the density of states, per eV and atom and averaged over about 0.1 eV, is highest (1.60) at +0.95 eV. It stays above half of that from +0.53 to +1.18 eV. Within 1.5 eV of the Fermi level it is lowest (0.29) at −0.85 eV.", "The remaining notes are on the crystal's structure and ground state.", "The crystal lies 11 meV per atom above another structure of this formula, a measured one (COD 1524225) in space group P6/mmm."]}, "run_times": {"this_property": ["Our DFT code, r²SCAN single point with density of states (6 atoms, 9×9×9 k-mesh, 17×17×17 k-mesh for the density of states): 16 s on 16 vCPUs (AMD EPYC)."]}}